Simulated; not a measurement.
{"formula": "LiMn3(HSeO3)6(SeO3)2", "space_group": "R-3", "property": "phonon spectrum", "method": {"name": "harmonic phonons by finite displacements in r²SCAN+U", "program": "The DFT code for the forces and phonopy 4.13 for the interpolation, with our own scripts for the force constants and sums", "known_error": "In our tests of r²SCAN on magnetic insulators, mostly with a U, the highest optical frequency at Γ, without any longitudinal shift, was typically 1% from the measured one and at worst 35% (17 crystals), and the entropy, which lacks the spins' part, up to 22% too low (4)."}, "notes": ["The force constants are from frozen waves at 4 distinct wavevectors, on a superlattice that is at least 16 Å across.", "The LO–TO splitting is from Born charges and ε∞ found by perturbation theory with PBEsol+U, on the crystal as relaxed in PBEsol+U, with a U of 3.9 eV on Mn, so the longitudinal modes and the highest frequency are less sure than the rest.", "The optical frequencies at Γ are without the shift of the longitudinal modes.", "The sums over the modes are given whether or not the crystal survives to each temperature, and leave out anharmonicity, thermal expansion and the spins' part.", "An instability between the calculated wavevectors could be missed, as could a weak one to a uniform strain.", "The Debye temperature is that of a Debye spectrum with the same mean frequency, and can lie far from the usual one, which rests on the sound waves.", "The dispersion's lines are in the reciprocal axes of the conventional cell, and run from Γ up to the wave that doubles the primitive cell. A point with * is interpolated, which is least sure for the lowest branches, and can make a real mode imaginary. At ζ = 0 the longitudinal modes have their shift for that direction. Only the lowest and the highest modes are listed, and … stands for the rest.", "Wavevectors q are in the reciprocal axes of the conventional cell.", "The remaining notes are on the crystal's structure and ground state.", "In our tests on oxides, the gap in r²SCAN with a U missed measured ones by 0.5 eV on average, and was about as often too wide as too narrow.", "r²SCAN+U can choose the wrong magnetic order, or give one to a crystal that really has none."], "values": {"has_imaginary_modes": false, "highest_frequency_cm-1": 3090, "optical_frequencies_at_gamma_cm-1": [43, 55, 55, 61, 75, 75, 86, 86, 92, 93, 98, 98, 104, 104, 108, 110, 116, 116, 122, 126, 130, 130, 141, 141, 145, 162, 162, 166, 166, 173, 199, 202, 202, 205, 209, 209, 219, 220, 229, 229, 233, 247, 247, 250, 261, 261, 280, 284, 284, 287, 287, 290, 296, 296, 318, 318, 324, 337, 340, 340, 351, 357, 357, 379, 380, 380, 399, 401, 401, 436, 436, 513, 515, 515, 519, 519, 543, 560, 560, 563, 578, 616, 616, 622, 627, 627, 648, 679, 679, 700, 700, 734, 734, 734, 738, 783, 783, 797, 797, 801, 818, 818, 820, 833, 844, 846, 848, 848, 851, 870, 870, 1276, 1276, 1276, 1292, 1296, 1296, 2994, 2994, 3001, 3043, 3051, 3051], "highest_longitudinal_frequency_at_gamma_cm-1": 3090, "frequencies_at_zone_boundary_cm-1": {"q = (0, 1/2, 1)": [44, 49, 50, 59, 62, 67, 72, 75, 75, 77, 78, 82, 84, 94, 97, 100, 102, 105, 106, 116, 122, 124, 128, 132, 135, 141, 143, 147, 147, 152, 169, 173, 175, 187, 189, 207, 209, 213, 215, 222, 224, 233, 241, 242, 243, 246, 255, 260, 264, 266, 272, 283, 294, 295, 299, 299, 306, 310, 311, 313, 342, 343, 354, 358, 369, 373, 377, 381, 382, 385, 390, 399, 442, 458, 481, 502, 503, 510, 520, 557, 561, 573, 578, 585, 616, 621, 624, 629, 632, 647, 677, 689, 698, 719, 732, 733, 738, 774, 781, 784, 791, 803, 810, 814, 822, 822, 838, 839, 841, 843, 850, 862, 871, 879, 1275, 1276, 1277, 1294, 1295, 1296, 2995, 2995, 2996, 3055, 3058, 3058], "q = (0, 0, 3/2)": [45, 52, 52, 55, 55, 57, 57, 63, 71, 71, 78, 78, 84, 84, 100, 103, 103, 115, 117, 121, 124, 124, 132, 132, 134, 143, 143, 146, 146, 154, 170, 170, 170, 177, 189, 206, 206, 216, 231, 231, 236, 236, 237, 237, 249, 249, 255, 255, 258, 259, 276, 276, 284, 284, 295, 295, 305, 319, 319, 323, 345, 353, 353, 366, 366, 375, 376, 376, 383, 389, 389, 392, 442, 442, 500, 500, 505, 509, 509, 530, 571, 577, 577, 597, 615, 615, 629, 632, 632, 648, 677, 677, 711, 711, 735, 735, 742, 778, 778, 780, 788, 806, 806, 816, 825, 825, 836, 840, 840, 847, 855, 859, 859, 887, 1274, 1276, 1276, 1295, 1295, 1296, 2995, 2995, 2995, 3056, 3056, 3060], "q = (1/2, 0, 1/2)": [45, 47, 50, 55, 55, 61, 64, 71, 78, 83, 83, 87, 88, 93, 95, 102, 104, 110, 114, 114, 118, 125, 126, 130, 131, 137, 143, 146, 147, 157, 159, 176, 180, 196, 199, 204, 205, 207, 216, 217, 223, 224, 235, 242, 245, 245, 252, 260, 273, 274, 280, 281, 291, 293, 295, 298, 300, 308, 314, 324, 339, 343, 347, 356, 356, 374, 374, 382, 386, 388, 400, 400, 439, 461, 479, 504, 512, 518, 521, 560, 562, 567, 570, 580, 617, 618, 620, 628, 636, 648, 679, 697, 698, 706, 734, 734, 738, 772, 780, 785, 800, 800, 806, 812, 818, 830, 838, 841, 845, 846, 846, 864, 872, 872, 1276, 1276, 1277, 1293, 1296, 1296, 2994, 2996, 2997, 3048, 3054, 3067]}, "dispersion_cm-1": {"(ζ, 0, 0)": {"ζ = 0": [0, 0, 0, 43, 55, 55, 61, 75, 76, 86, 86, 92, 93, 98, 98, 104, 106, 108, 110, "…", 2994, 2994, 3001, 3043, 3051, 3090], "ζ = 3/4*": [41, 48, 51, 56, 57, 59, 63, 67, 75, 79, 80, 85, 86, 91, 94, "…", 2995, 2996, 3052, 3057, 3061], "ζ = 3/2": [44, 49, 50, 59, 62, 67, 72, 75, 75, 77, 78, 82, 84, 94, 97, "…", 2995, 2996, 3055, 3058, 3058]}, "(ζ, ζ, 0)": {"ζ = 0": [0, 0, 0, 43, 55, 55, 61, 75, 76, 86, 86, 92, 93, 98, 98, 104, 106, 108, 110, "…", 2994, 2994, 3001, 3043, 3051, 3090], "ζ = 1/3*": [40, 49, 54, 57, 61, 65, 68, 70, 74, 77, 84, 86, 89, 95, 96, "…", 2995, 2998, 3049, 3055, 3068], "ζ = 1/2": [44, 49, 50, 59, 62, 67, 72, 75, 75, 77, 78, 82, 84, 94, 97, "…", 2995, 2996, 3055, 3058, 3058]}, "(0, 0, ζ)": {"ζ = 0": [0, 0, 0, 43, 55, 55, 61, 75, 75, 86, 86, 92, 94, 98, 98, 104, 104, 110, 110, 116, 116, 122, 126, 130, 130, "…", 1296, 1296, 2994, 2994, 3001, 3050, 3051, 3051], "ζ = 3/4*": [36, 36, 42, 55, 56, 56, 66, 68, 68, 83, 83, 85, 91, 91, 91, 102, 102, 103, 115, 123, 124, 124, "…", 1295, 1295, 2995, 2995, 2995, 3054, 3054, 3057], "ζ = 3/2": [45, 52, 52, 55, 55, 57, 57, 63, 71, 71, 78, 78, 84, 84, 100, 103, 103, 115, 117, 121, 124, 124, "…", 1296, 2995, 2995, 2995, 3056, 3056, 3060]}}, "density_of_states": {"bin_width_cm-1": 200, "percent_of_modes": [28, 29, 10, 14, 10, 0, 5, 0, 0, 0, 0, 0, 0, 0, 2, 2]}, "mean_frequency_cm-1": 553, "mean_frequency_by_element_cm-1": {"Li": 289, "Mn": 277, "H": 1621, "Se": 242, "O": 436}, "debye_temperature_of_the_mean_frequency_K": 1062, "widest_gap_cm-1": 1697, "branch_groups": [{"branches": 72, "range_cm-1": [0, 408], "kinetic_energy_percent": {"O": 58, "Se": 27, "Mn": 10}}, {"branches": 7, "range_cm-1": [436, 521], "kinetic_energy_percent": {"O": 79, "Se": 11}}, {"branches": 5, "range_cm-1": [530, 597], "kinetic_energy_percent": {"O": 67, "Mn": 19, "Se": 13}}, {"branches": 5, "range_cm-1": [615, 640], "kinetic_energy_percent": {"O": 79, "Se": 17}}, {"branches": 1, "range_cm-1": [647, 650], "kinetic_energy_percent": {"O": 81, "Se": 18}}, {"branches": 4, "range_cm-1": [677, 719], "kinetic_energy_percent": {"O": 84, "Se": 15}}, {"branches": 3, "range_cm-1": [732, 742], "kinetic_energy_percent": {"O": 81, "Se": 15}}, {"branches": 17, "range_cm-1": [768, 887], "kinetic_energy_percent": {"O": 59, "H": 32}}, {"branches": 3, "range_cm-1": [1274, 1279], "kinetic_energy_percent": {"H": 94}}, {"branches": 3, "range_cm-1": [1292, 1296], "kinetic_energy_percent": {"H": 93}}, {"branches": 3, "range_cm-1": [2993, 3001], "kinetic_energy_percent": {"H": 93}}, {"branches": 3, "range_cm-1": [3043, 3090], "kinetic_energy_percent": {"H": 94}}], "zero_point_energy_meV_per_atom": 102.9, "vibrational_free_energy_meV_per_atom": {"50 K": 103, "100 K": 101, "200 K": 91, "298 K": 74, "600 K": -8, "1000 K": -167}, "vibrational_entropy_J_per_K_mol_atoms": {"50 K": 2.0, "100 K": 5.8, "200 K": 13.0, "298 K": 19.0, "600 K": 32.3, "1000 K": 43.6}, "isochoric_heat_capacity_J_per_K_mol_atoms": {"50 K": 3.6, "100 K": 7.8, "200 K": 13.3, "298 K": 16.6, "600 K": 21.1, "1000 K": 23.0}, "isochoric_specific_heat_at_298_K_J_per_g_K": 0.585, "mean_on_site_force_constant_N_per_m": {"Li": 37, "Mn": 337, "H": 213, "Se": 536, "O": 275}, "rms_displacement_along_one_axis_at_298_K_Å": {"Li": 0.143, "Mn": 0.092, "H": 0.164, "Se": 0.104, "O": 0.128}, "rms_displacement_along_one_axis_at_0_K_Å": {"Li": 0.096, "Mn": 0.042, "H": 0.129, "Se": 0.043, "O": 0.066}, "rms_displacement_by_axis_at_298_K_Å": {"Li": {"c": 0.153, "perpendicular to c": 0.138}, "Mn": {"c": 0.098, "perpendicular to c": 0.089}, "H": {"c": 0.175, "perpendicular to c": 0.159}, "Se": {"c": 0.109, "perpendicular to c": 0.102}, "O": {"c": 0.136, "perpendicular to c": 0.125}}}, "structure": {"cell": {"a": 11.136, "c": 14.955}, "sites": [["Li", "3a", 0, 0, 0], ["Mn", "9e", 0.5, 0, 0], ["H", "18f", 0.0869, 0.2571, 0.9086], ["Se", "6c", 0, 0, 0.3294], ["Se", "18f", 0.0368, 0.2844, 0.1182], ["O", "18f", -0.0009, 0.2758, 0.2269], ["O", "18f", 0.0117, 0.745, 0.2546], ["O", "18f", 0.0537, 0.1528, 0.3849], ["O", "18f", 0.072, 0.8902, 0.9182]], "relaxed_in": "r²SCAN+U (U = 1.7 eV on Mn)", "starting_structure": "a measured one from the Crystallography Open Database"}, "ground_state": {"method": "r²SCAN+U", "program": "dft", "energy_above_hull_meV_per_atom": 0, "magnetic_order": "ferromagnetic"}, "notes_on_the_results": {"notes": ["The zone's boundary is listed only where a wave doubles the cell. The softest mode there has 51% of its kinetic energy on Se, 36% on O and 13% on Mn. O moves furthest.", "The forces are those of its calculated ferromagnetic order at 0 K."]}, "run_times": {"this_property": ["r²SCAN+U single point, 196 runs (spin-polarised): from 50 s (42 atoms, 4×4×4 k-mesh) to 6.5 min (84 atoms, 32 k-points) on 16 vCPUs, summing to 9.9 h.", "PBEsol+U single point, 3 runs (42 atoms, spin-polarised): from 8 s (3×3×3 k-mesh) to 31 s (81 k-points) on 16 vCPUs (Intel Xeon), summing to 54 s.", "PBEsol+U search for the lowest filling of the orbitals (42 atoms, 9 k-points, spin-polarised, light settings): 32 s on 4 vCPUs (Intel Xeon).", "PBEsol+U relaxation (42 atoms, 3×3×3 k-mesh, spin-polarised, 9 steps): 40 s on 16 vCPUs (Intel Xeon).", "PBEsol+U single point with band energies, 2 runs (42 atoms, 81 k-points, spin-polarised): 45 s (bands at 40 k-points) and 49 s (bands at 37 k-points) on 16 vCPUs (Intel Xeon).", "PBEsol+U DFPT permittivity and Born charges with their ground state (42 atoms, 32 k-points, further k-points of its own for the field's response, spin-polarised): 99 s on 16 vCPUs (Intel Xeon).", "phonopy, phonon spectrum and thermal properties from given force constants (42 atoms): 11 s on 4 vCPUs (AMD EPYC).", "phonopy, phonon density of states from given force constants (42 atoms): 4 s on 4 vCPUs (AMD EPYC).", "phonopy, phonon dispersion from given force constants (42 atoms): 2 s on 4 vCPUs (AMD EPYC).", "Together these used 159 vCPU-hours."]}}